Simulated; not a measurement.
{"formula": "AgIn5Se8", "space_group": "P-42m", "property": "lattice thermal conductivity", "of": {"temperature_K": 600}, "method": {"name": "the phonons' Boltzmann equation with three-phonon, four-phonon and isotope scattering, and wave-like tunnelling between branches, on forces from r²SCAN+rVV10", "program": "The DFT code, phono3py 4.13 and FourPhonon 1.3, with our own scripts for the force constants", "known_error": "In our test of r²SCAN near 300 K on 7 crystals with such strongly damped phonons, it was typically a factor of 1.4 from the measured value, and mostly too low."}, "notes": ["The conductivity is a mean over directions, for the perfect lattice as it is at 0 K, whether or not that survives to this temperature.", "The force constants were fitted to the forces in 100 randomly displaced supercells, with Born charges found by perturbation theory with r²SCAN.", "The strongest bonds set the cubic forces' share, which says little of a loosely held atom.", "The carriers' medians are weighted by the heat that each mode carries, and that of the free path needn't be the product of the other two. These medians follow whichever modes still carry the heat, so more scattering can raise them.", "The carriers' speed along a direction is only its part that way, and the figures that name no direction are of the mean.", "Branches are counted from the lowest at each wavevector.", "The phonons' mesh has 605 wavevectors, and a listed mode's share of the heat is that of all its equivalent wavevectors together. The modes nearest Γ also stand for the longer waves that the mesh misses, so their shares, and those of the lowest frequencies, depend on the mesh. The four-phonon rates are sampled at random, so the lifetime and share of a mode that is scattered mostly that way can be far off.", "Tunnelling between branches is in the conductivity, and is left out of the shares of the heat and of the medians.", "The grains' walls are taken to scatter every phonon. The values by axis within one grain have the bulk crystal's tunnelling.", "An element's sites are numbered in the order in which the structure lists them.", "Wavevectors q are in the reciprocal axes of the conventional cell.", "The remaining notes are on the crystal's structure and ground state.", "A real form can lie above another if it is made at high pressure or temperature. DFT can also misrank two forms, as r²SCAN puts rutile above anatase, and hcp Co above bcc.", "r²SCAN+rVV10 puts Cu's and Ag's filled d levels too high, so such a compound's gap is typically 0.6 to 1.1 eV too narrow, and can close."], "caution": "Some of these results are doubtful; see the notes after them.", "structure": {"cell": {"a": 5.799, "c": 11.761}, "sites": [["Ag", "1a", 0, 0, 0], ["In", "1b", 0.5, 0.5, 0.5], ["In", "4m", 0, 0.5, 0.2453], ["Se", "4n", 0.225, 0.225, 0.3883], ["Se", "4n", 0.2754, 0.2754, 0.8836]], "relaxed_in": "r²SCAN+rVV10", "starting_structure": "a measured one from the Crystallography Open Database"}, "values": {"conductivity_W_per_m_K": 0.84, "conductivity_by_axis_W_per_m_K": {"a": 1.0, "b": 1.0, "c": 0.45}, "isotopically_pure_conductivity_W_per_m_K": 0.84, "conductivity_in_100_nm_grains_W_per_m_K": 0.71, "conductivity_by_axis_within_one_100_nm_grain_W_per_m_K": {"a": 0.89, "b": 0.89, "c": 0.33}, "frequency_below_which_heat_is_carried_in_100_nm_grains_cm-1": {"50%": 36, "90%": 69}, "percent_of_heat_by_the_lowest_three_branches_in_100_nm_grains": 48, "lattice_thermal_diffusivity_mm2_per_s": 0.58, "isochoric_heat_capacity_MJ_per_m3_K": 1.45, "heat_carriers": {"median_free_path_nm": 8.6, "median_speed_km_per_s": 1.4, "median_lifetime_ps": 5.8, "percent_of_heat_capacity_that_carries_half_the_heat": 1.4}, "heat_carriers_along_the_best_direction": {"median_speed_km_per_s": 1.0, "median_lifetime_ps": 4.9, "percent_of_heat_capacity_that_carries_half_the_heat": 1.4}, "heat_carriers_along_the_worst_direction": {"median_speed_km_per_s": 1.1, "median_lifetime_ps": 28, "percent_of_heat_capacity_that_carries_half_the_heat": 0.1}, "frequency_below_which_heat_is_carried_cm-1": {"50%": 29, "90%": 67}, "percent_of_heat_by_frequency_cm-1": {"0 to 10": 11, "10 to 20": 25, "20 to 30": 16, "30 to 40": 9, "40 to 50": 10, "50 to 60": 12, "60 to 70": 9, "70 to 80": 3, "over 80": 5}, "percent_of_heat_by_branch": {"1": 25, "2": 20, "3": 12, "4": 3, "5": 3, "6": 2, "7 to 42": 35}, "modes_that_carry_the_most_heat": [{"branch": 2, "at": "q = (1/11, 0, 0)", "equivalent_wavevectors": 4, "frequency_cm-1": 11, "speed_km_per_s": 2.0, "lifetime_ps": 49, "percent_of_heat": 3.8}, {"branch": 1, "at": "q = (1/11, 0, 1/5)", "equivalent_wavevectors": 8, "frequency_cm-1": 10, "speed_km_per_s": 1.3, "lifetime_ps": 70, "percent_of_heat": 3.7}, {"branch": 1, "at": "q = (1/11, 0, 0)", "equivalent_wavevectors": 4, "frequency_cm-1": 9, "speed_km_per_s": 1.8, "lifetime_ps": 59, "percent_of_heat": 3.6}, {"branch": 3, "at": "q = (1/11, 0, 0)", "equivalent_wavevectors": 4, "frequency_cm-1": 16, "speed_km_per_s": 2.9, "lifetime_ps": 23, "percent_of_heat": 3.5}, {"branch": 2, "at": "q = (1/11, 0, 1/5)", "equivalent_wavevectors": 8, "frequency_cm-1": 17, "speed_km_per_s": 2.0, "lifetime_ps": 17, "percent_of_heat": 2.3}, {"branch": 2, "at": "q = (1/11, 1/11, 1/5)", "equivalent_wavevectors": 8, "frequency_cm-1": 14, "speed_km_per_s": 1.5, "lifetime_ps": 33, "percent_of_heat": 2.2}, {"branch": 3, "at": "q = (0, 0, 1/5)", "equivalent_wavevectors": 2, "frequency_cm-1": 15, "speed_km_per_s": 2.6, "lifetime_ps": 29, "percent_of_heat": 2.0}, {"branch": 1, "at": "q = (2/11, 1/11, 1/5)", "equivalent_wavevectors": 16, "frequency_cm-1": 18, "speed_km_per_s": 1.7, "lifetime_ps": 13, "percent_of_heat": 1.9}], "heat_capacity_weighted_anharmonic_linewidth_percent_of_frequency": 5.1, "that_linewidth_without_four_phonon_scattering_percent": 2.8, "cubic_forces_at_classical_thermal_displacements_percent_of_harmonic": 29, "four_phonon_percent_of_heat_carrying_phonons_scattering": 35, "tunnelling_percent_of_conductivity": 19}, "ground_state": {"method": "r²SCAN+rVV10", "program": "dft", "energy_above_hull_meV_per_atom": 6, "magnetic_order": "none"}, "notes_on_the_results": {"notes": ["The conductivity would be 57% higher without four-phonon scattering, and 1% lower in the relaxation-time approximation.", "Our own correction for the longest sound waves, which phono3py's mesh samples poorly, gives 10% of the conductivity.", "Tunnelling isn't calculated again for the mean values without four-phonon scattering, with one isotope of each element and in grains, but is held at 0.16 W/(m K).", "By the fitted force constants, the lowest optical mode at Γ is 33 cm⁻¹, moving the atoms mostly perpendicular to c, with 47% of its kinetic energy on Ag, 40% on Se (35% on Se2) and 13% on In; and the lowest mode of the waves that double the cell, at Z, is 19 cm⁻¹, moving the atoms mostly perpendicular to c, with 48% of its kinetic energy on In (35% on In2 and 12% on In1) and 45% on Se (29% on Se1 and 16% on Se2). Under 40 cm⁻¹ the fit can be off by tens of cm⁻¹, and can hide a weak instability.", "At 600 K its phonons are strongly damped. Heat then also shifts their frequencies, which is left out, and can change the value by a third or more.", "A separate calculation of its harmonic spectrum, by frozen waves, found no imaginary mode at its own wavevectors.", "The remaining notes are on the crystal's structure and ground state.", "The crystal lies 6 meV per atom above another structure of this formula, one built by analogy with a form of AgIn₅S₈, in space group F-43m."]}, "run_times": {"this_property": ["Drawing of randomly displaced supercells: 1 s on 4 vCPUs (AMD EPYC).", "r²SCAN+rVV10 single point, 104 runs: from 12 s (42 atoms, 6 k-points) to 62 s (70 atoms, 8 k-points) on 16 vCPUs (AMD EPYC), summing to 51 min.", "r²SCAN DFPT permittivity and Born charges with their ground state (14 atoms, 100 k-points, 405-point k-mesh for the density and further k-points of its own for the field's response): 3.0 min on 16 vCPUs (AMD EPYC).", "phono3py and FourPhonon, phonon Boltzmann transport with three-phonon scattering and randomly sampled four-phonon processes, after a fit of force constants to given forces (14 atoms, 605 three-phonon q-points): 3.4 min on 16 vCPUs (AMD EPYC).", "Together these used 15 vCPU-hours."]}}